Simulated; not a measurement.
{"formula": "K2CrNp2S6", "space_group": "C2/m", "property": "band gap", "method": {"name": "HSE06, without phonons or spin–orbit coupling", "program": "dft", "known_error": "We have no test on such magnets, and in our tests on four magnetic dioxides of actinides HSE06 missed the measured gap by 0.3 eV on average."}, "notes": ["The least direct gap is taken within one spin.", "HSE06's band edges were sought on its k-mesh, at points where the ground state's bands lie at or near their edges, and where its own levels pointed to a narrower gap. So a place that symmetry doesn't fix is usually taken from those bands, and is only rough.", "HSE06 can open a false gap in a magnetic chalcogenide, pnictide or intermetallic compound of V, Cr, Fe, Co or Ni that is really a metal, or make a real gap far too wide: in one of our tests three times the measured one.", "HSE06 with spin–orbit coupling isn't set up here for magnets.", "Spin–orbit coupling, which is left out, splits a partly filled f shell, and may change this gap markedly.", "Coordinates of k are in the reciprocal axes of the conventional cell.", "The remaining notes are on the crystal's structure and ground state.", "A partly filled 5f shell has several states in r²SCAN, and a calculation can end in one that is up to 0.1 eV per atom above the lowest, with another gap and another ranking of the magnetic orders.", "The ground state's moments on neptunium are the spins alone, without the orbital moments that spin–orbit coupling brings. The real moments on neptunium, and their order, may be quite different, or they may vanish.", "r²SCAN puts the filled 5f levels of neptunium too high and the empty ones too low, so the real gap may be much wider than r²SCAN's.", "The ground state's two gaps alone don't show whether spin–orbit coupling has inverted the bands.", "r²SCAN+rVV10 can choose the wrong magnetic order, or give one to a crystal that really has none."], "caution": "The crystal's structure or ground state is in some doubt; see the notes after the results.", "values": {"band_gap_eV": 1.41, "gap_type": "indirect", "valence_top_at": "near k = (0.54, 0.04, −0.48)", "conduction_bottom_at": "zone-boundary point k = (0, 1, 0.5)", "least_direct_gap_eV": 1.46, "least_direct_gap_at": "zone-boundary point k = (0.5, 0.5, −0.5)", "band_gap_with_spin_orbit_eV": null}, "structure": {"cell": {"a": 6.767, "b": 11.53, "c": 7.749, "beta": 107.34}, "sites": [["K", "4g", 0, 0.1718, 0], ["Cr", "2c", 0, 0, 0.5], ["Np", "4h", 0, 0.3336, 0.5], ["S", "4i", 0.2345, 0, 0.3084], ["S", "8j", 0.2201, 0.1527, 0.6935]], "relaxed_in": "r²SCAN+rVV10", "starting_structure": "a calculated one from the Alexandria database"}, "ground_state": {"method": "r²SCAN+rVV10", "program": "dft", "energy_above_hull_meV_per_atom": 70, "band_gap_eV": 0.42, "band_gap_with_spin_orbit_eV": 0.24, "magnetic_order": "ferromagnetic", "kind_of_order_is_decided_in_this_method": false}, "notes_on_the_results": {"notes": ["Both edges belong to the majority spin.", "The remaining notes are on the crystal's structure and ground state.", "The magnetic order is undecided, since an order that lay near or below parallel spins in rougher runs has no final run on this structure.", "Relaxing the crystal in its magnetic order failed or led to another order, so its structure is not its own minimum.", "A distortion to a lower symmetry shifts atoms by up to 0.07 Å, which is averaged out in the structure that is given."]}, "run_times": {"this_property": ["HSE06 single point with band energies, 2 runs (11 atoms, 3×3×3 k-mesh, bands at 7 k-points, spin-polarised): 4.0 to 9.1 min each on 16 vCPUs.", "PBEsol+U single point, with its SCF unconverged (11 atoms, 12 k-points, spin-polarised): 97 s on 4 vCPUs (Intel Xeon).", "PBEsol+U single point, 2 runs (11 atoms, 12 k-points, spin-polarised): 27 s to 3.5 min each on 4 vCPUs (Intel Xeon).", "PBEsol+U search for the lowest filling of the orbitals (11 atoms, 12 k-points, spin-polarised, light settings): 3.5 min on 4 vCPUs (Intel Xeon).", "Together these used 4.1 vCPU-hours."]}}